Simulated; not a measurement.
{"material": "amorphous Ti₅₁Nb₃₅Ta₁₄ oxide", "nominal_atomic_percent": {"Nb": 10.79, "O": 69.18, "Ta": 4.31, "Ti": 15.72}, "how_its_cells_were_made": "The learned potential PET-MAD-S 1.6 cooled 6 melts of about 102 atoms (starting temperature 3300 to 3700 K) at 72 to 81 K/ps, with its pressure corrected to DFT's, to 45% of their starting temperature, and then to 300 K in a few ps. VASP, in r²SCAN+rVV10 without spin, then relaxed each glass's atoms and volume at 0 K. Springs kept the hot anions from pairing. So fast a quench leaves more disorder than a real glass has, and the composition may really crystallise or unmix.", "cells": 6, "density": {"method": "The volume that VASP's r²SCAN+rVV10 gave after the learned potential's quench.", "known_error": "It was 4% from the measured density (root mean square) in 45 oxide glasses and dense films.", "g_per_cm3": 4.76}, "thermal_conductivity": {"method": "Calculated by the harmonic theory of Allen and Feldman, in r²SCAN+rVV10 without spin, by our plane-wave PAW DFT code. That relaxed each cell's atoms again at its volume, to 0.003 eV/Å, and found its force constants by perturbation theory, at 500 eV and Γ. They were interpolated to 4×4×4 wavevectors, with the long-ranged forces of the Born charges. A mode's diffusivity sums its couplings to the others by the heat flux, and we gave that sum's delta function a Gaussian's standard deviation of 1.1 to 1.2 meV, which is four spacings of the lower half of the modes. The modes have Bose–Einstein statistics, and the structure is frozen at every temperature. Anharmonicity, the long free paths of sound waves, any electrons' heat and a film's interfaces are left out.", "known_error": "It usually reads low, and it failed its check on films. For about 55 bulk oxide glasses at room temperature, it gave a median 0.8 of the measured value, and 0.65 to 1.1 for eight in ten. About a quarter of those were measured as diffusivities, which we multiplied by our own heat capacities. For 19 oxide and nitride films the median was 0.8 too, but that range was 0.5 to 1.6, and it predicted the changes between one laboratory's films no better than assuming none. In–Zn and In–Ga–Zn oxides read 0.45 to 0.75, and no oxide of Hf or Zr could be checked. Other temperatures are nearly unchecked, and the cold values can be much lower still, as Si₃N₄'s was at 100 K.", "numerical_tests": "In tests on three to fourteen oxide cells each, other k-points, a higher cutoff or HSE06 moved the value at 300 K by under 2%. Twice the atoms moved Al₂O₃'s by 2%, and SiO₂'s by −1 ± 8%. VASP's force constants, with our own sum, agreed within 3% in two cells.", "cautions": ["Some of these results are doubtful; see the notes after them."], "at_300_k_w_per_m_k": 0.893, "its_standard_error_over_the_cells": 0.02, "by_cell_at_300_k_w_per_m_k": {"1": 0.924, "2": 0.879, "3": 0.832, "4": 0.929, "5": 0.867, "6": 0.926}, "thermal_diffusivity_at_300_k_mm2_per_s": 0.374, "by_temperature_w_per_m_k": {"100 K": 0.426, "150 K": 0.604, "200 K": 0.732, "250 K": 0.825, "300 K": 0.893, "400 K": 0.98, "500 K": 1.03, "600 K": 1.06}, "notes_on_the_results": {"cautions": ["In cell 5, some interpolated modes away from Γ are imaginary, and are left out."]}}, "minimum_thermal_conductivity": {"method": "Cahill and Pohl's formula, for comparison, with the speeds of sound from Voigt's averages of VASP's r²SCAN+rVV10 elastic constants. For those a learned potential proposed how the ions follow a strain.", "known_error": "For about 75 oxides and nitrides, the value at 300 K was a median 1.0 times the measured one, and 0.7 to 1.6 for eight in ten. Such cells' Young's moduli average about a fifth under the measured ones, so the speeds are probably a tenth low.", "longitudinal_and_transverse_speeds_km_per_s": [5.21, 2.85], "at_300_k_w_per_m_k": 0.99, "at_high_temperature_w_per_m_k": 1.1}, "thermodynamics": {"method": "Our harmonic sums over the same r²SCAN+rVV10 modes of our DFT code, at constant volume.", "known_error": "They weren't checked against measurements. They leave out anharmonicity, expansion, the glass transition and the configurational entropy.", "heat_capacity_j_per_g_k": {"100 K": 0.195, "150 K": 0.303, "200 K": 0.389, "250 K": 0.454, "300 K": 0.502, "400 K": 0.565, "500 K": 0.602, "600 K": 0.625}, "vibrational_entropy_at_300_k_j_per_k_and_mole_of_atoms": 18.4, "zero_point_energy_mev_per_atom": 73.3}, "vibrations": {"method": "Our sums over the same harmonic r²SCAN+rVV10 modes and Allen–Feldman diffusivities of our DFT code, with the cells pooled. A participation ratio is 1 where all atoms share a mode's energy equally.", "known_error": "They weren't checked against measurements. In four cells of various glasses, VASP's wavenumbers agreed within about 5 cm⁻¹ (root mean square). So small a cell describes the lowest band poorly, and overstates a localised mode's participation ratio.", "columns": ["per cent of the modes", "their mean diffusivity in mm²/s", "per cent of the conductivity at 300 K", "their mean participation ratio at Γ", "per cent of the infrared intensity at Γ, by the Born charges of every cell"], "by_wavenumber_per_cm": {"0 to 50": [1.4, 1.009, 5.1, 0.24, 0.1], "50 to 100": [5.9, 0.567, 12.1, 0.26, 0.7], "100 to 150": [7.7, 0.454, 12.4, 0.37, 1.5], "150 to 200": [8.5, 0.413, 12.1, 0.44, 3.1], "200 to 250": [9.1, 0.4, 12.1, 0.45, 6.1], "250 to 300": [8.8, 0.379, 10.6, 0.46, 7.9], "300 to 350": [7.8, 0.336, 7.9, 0.43, 6.9], "350 to 400": [7.1, 0.298, 6.0, 0.41, 7.1], "400 to 450": [6.9, 0.275, 4.9, 0.38, 8.2], "450 to 500": [6.4, 0.247, 3.8, 0.34, 9.3], "500 to 550": [5.6, 0.237, 2.9, 0.31, 10.9], "550 to 600": [4.9, 0.268, 2.6, 0.29, 11.4], "600 to 650": [4.7, 0.266, 2.3, 0.28, 9.5], "650 to 700": [4.0, 0.226, 1.5, 0.25, 6.9], "700 to 750": [1.7, 0.198, 0.5, 0.18, 2.9], "750 to 800": [1.9, 0.337, 0.8, 0.25, 1.9], "800 to 850": [2.3, 0.382, 1.0, 0.26, 2.0], "850 to 900": [2.2, 0.36, 0.8, 0.22, 1.7], "900 to 950": [1.9, 0.28, 0.5, 0.14, 1.1], "950 to 1000": [1.2, 0.134, 0.1, 0.07, 0.6]}}, "dielectric_response": {"method": "Perturbation theory in r²SCAN+rVV10 by our DFT code, on a shifted 2×2×2 mesh, with the ions' part from the harmonic modes at Γ. One soft mode can dominate that part in a cell, so these are medians over every cell.", "known_error": "These weren't themselves checked against measurements. In 356 oxide cells both constants were a median 2% above those of a method in VASP, whose static constant erred by about 25% against measured oxides. That one was 1.6 to 1.8 times too high for five of nine films with much La or Zr, and only 0.4 to 0.6 of the four highest measured constants, those of Nb₂O₅, SrTa₂O₆, LaLuO₃ and a bismuth borate.", "electronic_dielectric_constant": 5.08, "static_dielectric_constant": 26.5, "mean_born_charges_e": {"Nb": 6.36, "O": -2.61, "Ta": 6.89, "Ti": 5.24}}, "run_times": ["r²SCAN+rVV10 relaxation, perturbation theory with a field and Allen–Feldman sums in our DFT code, 6 runs (97 to 104 atoms): 497 to 673 s each on 16 vCPUs (AMD EPYC)."]}